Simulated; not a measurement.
{"guest": "O", "face": "γ-TiAl(110)", "about": "O on the face and between the atoms under it. That bears on whether it gathers at the face of a growing film of TiAl, or is buried in it. The face was cut from the crystal with a = 2.81, c = 4.06 Å, with Al outermost. Its indices are those of the usual four-atom cell, whose a is √2 times that one. In r²SCAN+rVV10 a thinner clean slab has a lower magnetic state, which isn't used.", "coverage": "1 O atom in the cell, or 1.5 on each nm²", "method": "Plane-wave PAW DFT in VASP 6.6.1, with its usual datasets at 450 eV. rev-vdW-DF2 made the structures, from the proposals of the learned potential PET-MAD. RPBE, BEEF-vdW and r²SCAN+rVV10 are single points on those, with all lengths scaled to each one's own lattice. The face is an ideal one, in a small cell with no other defect, and energies are electronic unless they say otherwise. The slab is Al30Ti24, 11.2 Å thick with its lowest 18 atoms held, in a cell of 0.68 nm² by 24.7 Å. Its k-mesh is 3×3 for structures and 4×4 shifted for energies, which are extrapolated from a Gaussian smearing of 0.2 eV, and have a dipole correction. The slab's runs have no spin, and each state was tested for a magnet from one start in rev-vdW-DF2. Against rev-vdW-DF2's, lengths are +1.2% in RPBE, +0.4% in BEEF-vdW, +0.0% in r²SCAN+rVV10. A depth is measured from the surface that a ball of radius 4 Å traces as it rolls over the film's nuclei. An atom is on the face where that is negative, shallow down to 2.15 Å, and deep from there to 5 Å.", "search": "PET-MAD relaxed 158 starts of the atom, on the face and under it, and found 11 minima that leave the other atoms on their sites. DFT relaxed the lowest few of each zone, and also started in up to three shallow holes where PET-MAD has no minimum. A zone's state is the lowest that ended there. Any structure in which whole planes of the film had slid was set aside, even if lower, since these values are for the unfaulted film. PET-MAD then tried 25 bands between near minima, and 48 pushes of the atom. A top is the highest saddle that DFT converged on the lowest route that was found between two states, and was followed down on both sides. A route may begin at any site on the face whose depth is less than −0.8 Å, since moves along the face are taken to be easier. A lower state or route may exist, and a hop this near the face needn't have the bulk's barrier.", "known_errors": ["Our check against measurements, mostly quoted ones, had only lone atoms in pure metals, with no halogen and only two on a lattice site. It added the interstitials' zero-point energies. For the deepest H's energy against the enthalpy of solution in the bulk, in 14 cases (H), rev-vdW-DF2 was off by a mean 0.11 eV (24% of their mean size), and by 21% in the changes between them, which met our mark. The first figure is 42% in RPBE, 52% in BEEF-vdW and 23% in r²SCAN+rVV10. For the face's state against the deepest, beside the enthalpy of segregation, in 15 cases (C, S, Si and H), rev-vdW-DF2 was off by a mean 0.29 eV (23% of their mean size), and by 56% in the changes between them, which missed our mark. The first figure is 25% in RPBE, 25% in BEEF-vdW and 30% in r²SCAN+rVV10. Those on a lattice site were off by 0.70 eV (50%) and 0.75 eV (79%), against measurements that we had marked beforehand as weak.", "For the barriers against measured ones, most of which are of diffusion in the bulk and were set beside the inner hop's, in 15 cases (C, H, N and O), rev-vdW-DF2 was off by a mean 0.24 eV (18% of their mean size), and by 34% in the changes between them, which missed our mark. The first figure is 17% in RPBE, 19% in BEEF-vdW and 19% in r²SCAN+rVV10.", "In random samples, the differences between a case's states and tops moved by a mean 0.01 eV (1% of their mean size) and at most 0.10 eV, in 174 cases, with two more k-points each way in rev-vdW-DF2. Lone atoms' formation energies then moved by a mean 0.01 eV (1% of their mean size) and at most 0.14 eV, in 171 cases. The Bader charges' grid wasn't tested.", "Our DFT code, a second code with its own datasets, differed on the energies between states and tops by a mean 0.02 eV (1% of their mean size) and at most 0.14 eV, in 122 cases, and in r²SCAN+rVV10 by a mean 0.02 eV (1% of their mean size) and at most 0.15 eV, in 122 cases. It didn't repeat the formation energies.", "On lattice sites, a larger slab moved those differences in rev-vdW-DF2 by a mean 0.11 eV (13% of their mean size) and at most 0.53 eV, in 18 cases, and the formation energies by a mean 0.09 eV (5% of their mean size) and at most 0.59 eV, in 20 cases.", "Between the atoms, a larger slab moved those differences in rev-vdW-DF2 by a mean 0.08 eV (4% of their mean size) and at most 0.37 eV, in 9 cases, and the formation energies by a mean 0.05 eV (4% of their mean size) and at most 0.20 eV, in 9 cases.", "With three times the starts, on the same potential, 1 of 119 states and 1 of 15 tops were new or over 0.05 eV lower."], "states": {"on the face": {"formation_energy_eV": {"from": "H2O less H2, in the gas", "rev-vdW-DF2": -2.05, "RPBE": -1.48, "BEEF-vdW": -1.85, "r²SCAN+rVV10": -2.06, "range": "0.58 eV, 31% of their mean size", "signs": "agree"}, "in_rev-vdW-DF2": {"depth_Å": -0.46, "height_over_the_clean_face's_outermost_atoms_Å": 0.07, "nearest_neighbours_Å": {"Al": [1.96, 1.96], "Ti": [2.06, 2.06]}, "bader_charge_e": -1.58, "largest_move_of_a_film_atom_Å": 0.13, "strain_energy_of_the_film_without_its_guests_on_the_structures_mesh_eV": 0.16, "wavenumbers_cm-1": "334 356 362", "it_and_its_neighbours_Å": "O 0.00 0.00 0.07; Al -1.86 -0.64 0.11; Al 1.86 0.64 0.11; Ti -0.46 1.39 -1.38; Ti 0.46 -1.39 -1.38"}}, "shallow": {"formation_energy_eV": {"from": "H2O less H2, in the gas", "rev-vdW-DF2": -1.47, "RPBE": -0.76, "BEEF-vdW": -1.09, "r²SCAN+rVV10": -1.41, "range": "0.71 eV, 60% of their mean size", "signs": "agree"}, "energy_over_that_on_the_face_eV": {"rev-vdW-DF2": 0.58, "RPBE": 0.72, "BEEF-vdW": 0.76, "r²SCAN+rVV10": 0.65, "range": "0.18 eV, 27% of their mean size", "signs": "agree"}, "in_rev-vdW-DF2": {"depth_Å": 2.07, "height_over_the_clean_face's_outermost_atoms_Å": -2.7, "nearest_neighbours_Å": {"Al": [1.87], "Ti": [2.07, 2.07, 2.07, 2.08]}, "bader_charge_e": -1.59, "largest_move_of_a_film_atom_Å": 0.2, "strain_energy_of_the_film_without_its_guests_on_the_structures_mesh_eV": 0.34, "wavenumbers_cm-1": "352 450 486", "it_and_its_neighbours_Å": "O 0.00 0.00 -2.70; Al 1.77 0.61 -2.71; Ti 0.12 -1.46 -1.24; Ti -0.81 1.21 -1.23; Ti -0.80 1.23 -4.16; Ti 0.13 -1.47 -4.17"}}, "deep": {"formation_energy_eV": {"from": "H2O less H2, in the gas", "rev-vdW-DF2": -1.27, "RPBE": -0.56, "BEEF-vdW": -0.89, "r²SCAN+rVV10": -1.19, "range": "0.71 eV, 73% of their mean size", "signs": "agree"}, "energy_over_that_on_the_face_eV": {"rev-vdW-DF2": 0.78, "RPBE": 0.92, "BEEF-vdW": 0.97, "r²SCAN+rVV10": 0.87, "range": "0.19 eV, 21% of their mean size", "signs": "agree"}, "in_rev-vdW-DF2": {"depth_Å": 4.85, "height_over_the_clean_face's_outermost_atoms_Å": -5.51, "nearest_neighbours_Å": {"Al": [1.85], "Ti": [2.06, 2.07, 2.07, 2.07]}, "bader_charge_e": -1.59, "largest_move_of_a_film_atom_Å": 0.21, "strain_energy_of_the_film_without_its_guests_on_the_structures_mesh_eV": 0.4, "wavenumbers_cm-1": "381 468 473", "it_and_its_neighbours_Å": "O 0.00 0.00 -5.51; Al 1.75 0.61 -5.51; Ti -0.85 1.23 -4.09; Ti -0.85 1.23 -6.94; Ti 0.09 -1.49 -4.08; Ti 0.09 -1.49 -6.95"}}}, "barriers": {"rates": "By transition-state theory for one atom, at kT/h over the highest in free energy of the top and the two states, with no tunnelling or count of equivalent paths. Only that atom vibrates, harmonically and as in rev-vdW-DF2, with modes under 50 cm⁻¹ raised to that. At a top it has the two modes across its own motion.", "°C": [200, 300, 400], "from the face to the shallow state": {"route": "PET-MAD's route has 1 saddle. DFT tried the tops of 2 routes.", "inward": {"barrier_eV": {"rev-vdW-DF2": 1.66, "RPBE": 1.7, "BEEF-vdW": 1.78, "r²SCAN+rVV10": 1.81, "range": "0.15 eV, 9% of their mean size"}, "rev-vdW-DF2_zero_point_change_to_the_top_eV": 0.0, "rev-vdW-DF2_prefactor_at_300_°C_per_s": "4.9e+12", "log10_rate_constant_per_s": {"rev-vdW-DF2": [-5.0, -1.9, 0.3], "RPBE": [-5.4, -2.2, 0.0], "BEEF-vdW": [-6.3, -3.0, -0.6], "r²SCAN+rVV10": [-6.6, -3.2, -0.8], "range": [1.6, 1.3, 1.1]}}, "outward": {"barrier_eV": {"rev-vdW-DF2": 1.08, "RPBE": 0.98, "BEEF-vdW": 1.03, "r²SCAN+rVV10": 1.16, "range": "0.18 eV, 17% of their mean size"}, "rev-vdW-DF2_zero_point_change_to_the_top_eV": -0.02, "rev-vdW-DF2_prefactor_at_300_°C_per_s": "6.9e+12", "log10_rate_constant_per_s": {"rev-vdW-DF2": [1.5, 3.5, 4.9], "RPBE": [2.5, 4.3, 5.6], "BEEF-vdW": [2.1, 4.0, 5.3], "r²SCAN+rVV10": [0.6, 2.8, 4.3], "range": [1.9, 1.5, 1.3]}}, "top_in_rev-vdW-DF2": {"depth_Å": 1.08, "height_over_the_clean_face's_outermost_atoms_Å": -1.74, "nearest_neighbours_Å": {"Al": [1.82, 2.16], "Ti": [1.89, 2.01]}, "bader_charge_e": -1.59, "largest_move_of_a_film_atom_Å": 0.59, "strain_energy_of_the_film_without_its_guests_on_the_structures_mesh_eV": 1.01, "wavenumbers_cm-1": "376 629", "it_and_its_neighbours_Å": "O 0.00 0.00 -1.74; Al 1.45 -0.05 -2.84; Ti -1.57 0.68 -0.94; Ti -0.32 -1.95 -1.38; Al 1.28 0.14 -0.01"}, "minima_on_its_two_sides_in_rev-vdW-DF2": {"outer": {"is": "on the face", "depth_Å": -0.45, "eV_against_the_top_on_the_structures_mesh": -1.65}, "inner": {"is": "shallow", "depth_Å": 2.1, "eV_against_the_top_on_the_structures_mesh": -1.08}}}, "from the shallow state to the deep state": {"route": "PET-MAD's route has 4 saddles, of which DFT tried the highest 4. DFT tried the tops of 2 routes.", "inward": {"barrier_eV": {"rev-vdW-DF2": 1.42, "RPBE": 1.35, "BEEF-vdW": 1.35, "r²SCAN+rVV10": 1.52, "range": "0.17 eV, 12% of their mean size"}, "rev-vdW-DF2_zero_point_change_to_the_top_eV": -0.03, "rev-vdW-DF2_prefactor_at_300_°C_per_s": "8.1e+12", "log10_rate_constant_per_s": {"rev-vdW-DF2": [-1.9, 0.7, 2.5], "RPBE": [-1.2, 1.3, 3.0], "BEEF-vdW": [-1.2, 1.3, 3.0], "r²SCAN+rVV10": [-3.0, -0.2, 1.8], "range": [1.8, 1.5, 1.2]}}, "outward": {"barrier_eV": {"rev-vdW-DF2": 1.21, "RPBE": 1.15, "BEEF-vdW": 1.14, "r²SCAN+rVV10": 1.3, "range": "0.16 eV, 13% of their mean size"}, "rev-vdW-DF2_zero_point_change_to_the_top_eV": -0.03, "rev-vdW-DF2_prefactor_at_300_°C_per_s": "8.6e+12", "log10_rate_constant_per_s": {"rev-vdW-DF2": [0.3, 2.5, 4.1], "RPBE": [1.0, 3.1, 4.6], "BEEF-vdW": [1.0, 3.1, 4.6], "r²SCAN+rVV10": [-0.6, 1.8, 3.5], "range": [1.6, 1.3, 1.1]}}, "top_in_rev-vdW-DF2": {"depth_Å": 4.04, "height_over_the_clean_face's_outermost_atoms_Å": -4.56, "nearest_neighbours_Å": {"Al": [1.88, 1.88], "Ti": [2.05, 2.05]}, "bader_charge_e": -1.75, "largest_move_of_a_film_atom_Å": 0.17, "strain_energy_of_the_film_without_its_guests_on_the_structures_mesh_eV": 0.36, "wavenumbers_cm-1": "402 418", "it_and_its_neighbours_Å": "O 0.00 0.00 -4.56; Al 0.51 -1.47 -5.60; Al -0.51 1.48 -5.60; Ti 1.90 0.66 -4.16; Ti -1.90 -0.64 -4.16"}, "minima_on_its_two_sides_in_rev-vdW-DF2": {"outer": {"is": "deep", "depth_Å": 3.18, "eV_against_the_top_on_the_structures_mesh": -0.12}, "inner": {"is": "deep", "depth_Å": 4.82, "eV_against_the_top_on_the_structures_mesh": -0.3}}}}, "run_times": ["rev-vdW-DF2 single points on a crystal at several volumes in VASP (2 atoms): 267 s on 16 vCPUs (Intel Xeon).", "RPBE single points on a crystal at several volumes in VASP (2 atoms): 44 s on 16 vCPUs (AMD EPYC).", "BEEF-vdW single points on a crystal at several volumes in VASP (2 atoms): 256 s on 16 vCPUs (Intel Xeon).", "r²SCAN+rVV10 single points on a crystal at several volumes in VASP (2 atoms): 143 s on 16 vCPUs (AMD EPYC).", "a search with the learned potential PET-MAD, 6 runs (54 to 55 atoms): 15 to 998 s each on 16 vCPUs (AMD EPYC).", "rev-vdW-DF2 relaxation of a slab in VASP, with the learned potential PET-MAD choosing the steps, 9 runs (54 to 55 atoms): 562 to 2,740 s each on 16 vCPUs (AMD EPYC, Intel Xeon).", "rev-vdW-DF2 single point on a slab in VASP, with Bader's charges by critic2, 6 runs (54 to 55 atoms): 355 to 651 s each on 16 vCPUs (AMD EPYC, Intel Xeon).", "RPBE, BEEF-vdW and r²SCAN+rVV10 single points on a slab in VASP, 6 runs (54 to 55 atoms): 2,292 to 4,050 s each on 16 vCPUs (AMD EPYC, Intel Xeon).", "rev-vdW-DF2 test for spin in VASP (54 atoms): 1,442 s on 16 vCPUs (AMD EPYC).", "rev-vdW-DF2 test for spin, force constants of a guest, and single point without it in VASP, 5 runs (55 atoms): 2,146 to 16,831 s each on 16 vCPUs (AMD EPYC, Intel Xeon).", "rev-vdW-DF2 search for a saddle in VASP, with the learned potential PET-MAD choosing the steps, 7 runs (55 atoms): 1,176 to 2,446 s each on 16 vCPUs (AMD EPYC, Intel Xeon).", "rev-vdW-DF2 relaxations from a saddle's two sides in VASP, with the learned potential PET-MAD choosing the steps (55 atoms): 7,461 s on 16 vCPUs (AMD EPYC).", "rev-vdW-DF2 band between two minima in VASP, with the learned potential PET-MAD choosing the steps (55 atoms): 5,534 s on 32 vCPUs (AMD EPYC).", "rev-vdW-DF2 relaxation of a molecule, and its single points in four functionals, in VASP, 2 runs (2 to 3 atoms): 132 to 209 s each on 16 vCPUs (AMD EPYC)."]}